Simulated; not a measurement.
{"material": "amorphous B₀.₉Ti₀.₁O₁.₅₅ on GaP", "family": "amorphous insulators on silicon, germanium and other cubic channels", "design": {"channel": "GaP", "host": "B", "guest": "Ti", "share": 0.1, "nitrogen": 0}, "what": "one periodic stack of amorphous B₀.₉Ti₀.₁O₁.₅₅ and GaP(001), with two interfaces", "formula": "Ga48Ti6B52O102P40", "method": "A stack is periodic, with two abrupt interfaces on GaP(001), and has no native oxide, interlayer, hydrogen or fixed charge. Both of the channel's faces end in Ga. The insulator has just enough extra anions to take the electrons of the faces' cut bonds. The insulator was melted and quenched between the faces by the learned potential PET-MAD, with every mass set to 25 u, under restraints that keep the channel whole, its back bonds free of anions, the anions apart and the film unpolarised. Then r²SCAN relaxed it for up to about eight steps at one k-point, with the channel's inner planes held, and lined up the two sides by the potentials at their atoms. The insulator's edges are medians over 6 cells of the glass alone, which PET-MAD quenched and r²SCAN relaxed. They are from PBE0 with 1/ε∞ of exact exchange, in one snapshot of PET-MAD's zero-point and 300 K vibrations. The channel's edges are HSE06's at r²SCAN's lattice, with the valence edge raised as spin–orbit coupling raises r²SCAN's. The code is our DFT code, but for the channel's lattice and spin–orbit shift and the glass's ε∞, which are VASP's.", "check_against_measurements": {"summary": "This method failed its check, against internal photoemission from one group on 12 channels and photoemission from seven groups on silicon. Between channels, a change in the insulator's conduction edge over the channel's valence edge was 0.68 eV off (root mean square), where 0.5 was allowed and predicting no change gives 0.70. A change of insulator was 0.69 eV off for electrons, against 0.64, and 0.87 for holes, against 0.92. Without silica, both were about twice as far off as predicting no change. Against internal photoemission, the conduction edges of insulators other than silica lay 0.5 eV too low on silicon, on average, and 0.5 eV too high on germanium. Barriers for holes were 0.7 eV too high on average, and Al₂O₃'s and HfO₂'s on silicon 0.9 to 2.3 eV too high. Nine of the alloy channels weren't compared, SiGe among them. The channel's gap, which the barrier for electrons subtracts, is unchecked, as are the density, the permittivity and the bonds.", "properties": {}}, "caveats": ["The potential feels no long-range field, and it sets where the ions near the interface end up, and so the interface's dipole. Melting eight pairs again in r²SCAN moved their mean barriers by up to 0.7 eV, and the standard errors leave that out.", "A stack has a gap if r²SCAN gives it over 0.3 eV at its one k-point. The others are averaged in, and the mean is unsound if they are the majority.", "By our own rule, a cell is partly crystallised if its cations' strongest Bragg peak is over half a perfect crystal's. Glassy ones have 0.15 to 0.4 of it, and some lie between.", "The hybrid's gaps of these glasses can miss those of real films by about 2 eV either way. Silica's is 9.9 eV against a measured 8.9 (Afanas'ev and Stesmans, 2000)."], "this_stack": {"electron_barrier_ev": 2.675, "hole_barrier_ev": 3.759, "r2scan_gap_at_one_k_point_ev": 2.209}, "mean_of_all_stacks": {"electron_barrier_ev": 2.242, "hole_barrier_ev": 4.193, "percent_with_a_gap": 90.0}, "partly_crystallised": false, "strongest_bragg_peak_of_the_cations": 0.14, "mean_atom_of_the_channel_faces": {"bonds_to_insulator_anions": 1.938, "bonds_to_insulator_cations": 0.062, "bonds_along_the_face": 0.0, "share_with_under_four_bonds": 0.125}, "largest_force_left_ev_angstrom": 0.099, "quench_ps": 14.4, "structure_from_learned_potential": {"lattice_angstrom": [[10.9, 0.0, 0.0], [0.0, 10.9, 0.0], [0.0, 0.0, 33.811]], "sites_fractional": [["Ga", 0.0044, 0.0066, 0.4045], ["Ga", 0.2242, 0.2277, 0.4048], ["Ga", 0.0084, 0.499, 0.3918], ["Ga", 0.2657, 0.7537, 0.4022], ["Ga", 0.4723, 0.9648, 0.4085], ["Ga", 0.785, 0.2728, 0.3874], ["Ga", 0.5215, 0.5006, 0.4047], ["Ga", 0.7466, 0.7106, 0.4046], ["P", 0.1387, 0.3697, 0.3595], ["P", 0.3704, 0.1146, 0.3661], ["P", 0.125, 0.8749, 0.3646], ["P", 0.3898, 0.6228, 0.3638], ["P", 0.6214, 0.3696, 0.3603], ["P", 0.8803, 0.1137, 0.3586], ["P", 0.625, 0.8625, 0.3686], ["P", 0.877, 0.6241, 0.3581], ["Ga", 0.0043, 0.2509, 0.3206], ["Ga", 0.2482, 0.9989, 0.3233], ["Ga", 0.0029, 0.7563, 0.322], ["Ga", 0.2604, 0.5035, 0.3225], ["Ga", 0.4902, 0.2401, 0.3231], ["Ga", 0.7422, 0.9899, 0.3235], ["Ga", 0.5039, 0.7515, 0.3231], ["Ga", 0.7486, 0.4988, 0.3203], ["P", 0.125, 0.125, 0.2821], ["P", 0.375, 0.375, 0.2821], ["P", 0.125, 0.625, 0.2821], ["P", 0.375, 0.875, 0.2821], ["P", 0.625, 0.125, 0.2821], ["P", 0.875, 0.375, 0.2821], ["P", 0.625, 0.625, 0.2821], ["P", 0.875, 0.875, 0.2821], ["Ga", 0.0, 0.0, 0.2418], ["Ga", 0.25, 0.25, 0.2418], ["Ga", 0.0, 0.5, 0.2418], ["Ga", 0.25, 0.75, 0.2418], ["Ga", 0.5, 0.0, 0.2418], ["Ga", 0.75, 0.25, 0.2418], ["Ga", 0.5, 0.5, 0.2418], ["Ga", 0.75, 0.75, 0.2418], ["P", 0.125, 0.375, 0.2015], ["P", 0.375, 0.125, 0.2015], ["P", 0.125, 0.875, 0.2015], ["P", 0.375, 0.625, 0.2015], ["P", 0.625, 0.375, 0.2015], ["P", 0.875, 0.125, 0.2015], ["P", 0.625, 0.875, 0.2015], ["P", 0.875, 0.625, 0.2015], ["Ga", 0.0, 0.25, 0.1612], ["Ga", 0.25, 0.0, 0.1612], ["Ga", 0.0, 0.75, 0.1612], ["Ga", 0.25, 0.5, 0.1612], ["Ga", 0.5, 0.25, 0.1612], ["Ga", 0.75, 0.0, 0.1612], ["Ga", 0.5, 0.75, 0.1612], ["Ga", 0.75, 0.5, 0.1612], ["P", 0.125, 0.125, 0.1209], ["P", 0.375, 0.375, 0.1209], ["P", 0.125, 0.625, 0.1209], ["P", 0.375, 0.875, 0.1209], ["P", 0.625, 0.125, 0.1209], ["P", 0.875, 0.375, 0.1209], ["P", 0.625, 0.625, 0.1209], ["P", 0.875, 0.875, 0.1209], ["Ga", 0.9998, 0.002, 0.0824], ["Ga", 0.2485, 0.2523, 0.0815], ["Ga", 0.9999, 0.4982, 0.0799], ["Ga", 0.2542, 0.7483, 0.0817], ["Ga", 0.5022, 0.9986, 0.0797], ["Ga", 0.7465, 0.2534, 0.0793], ["Ga", 0.5081, 0.4967, 0.0798], ["Ga", 0.7511, 0.7442, 0.0796], ["P", 0.1313, 0.3794, 0.0404], ["P", 0.3751, 0.1284, 0.0407], ["P", 0.1309, 0.8814, 0.0437], ["P", 0.3802, 0.6267, 0.0423], ["P", 0.6405, 0.3843, 0.0359], ["P", 0.8815, 0.1281, 0.0411], ["P", 0.6299, 0.8739, 0.0384], ["P", 0.8672, 0.6095, 0.0376], ["Ga", 0.0151, 0.2458, 0.002], ["Ga", 0.2369, 0.0189, 0.0015], ["Ga", 0.991, 0.7562, 0.0116], ["Ga", 0.2676, 0.4982, 0.0001], ["Ga", 0.4704, 0.2936, 0.0094], ["Ga", 0.7673, 0.9969, 0.0018], ["Ga", 0.512, 0.7369, 0.0007], ["Ga", 0.7637, 0.5174, 0.9759], ["B", 0.8856, 0.6819, 0.6734], ["B", 0.1881, 0.0045, 0.8264], ["B", 0.663, 0.6444, 0.696], ["O", 0.5109, 0.03, 0.791], ["B", 0.9911, 0.3288, 0.9244], ["O", 0.0021, 0.0325, 0.5579], ["O", 0.355, 0.2384, 0.5777], ["O", 0.0913, 0.5462, 0.6038], ["O", 0.6145, 0.6416, 0.7338], ["B", 0.1526, 0.2159, 0.8098], ["O", 0.5109, 0.8086, 0.6017], ["O", 0.3697, 0.3819, 0.9792], ["B", 0.6654, 0.3541, 0.5796], ["O", 0.6314, 0.4947, 0.4925], ["B", 0.5343, 0.6155, 0.9441], ["O", 0.9555, 0.4099, 0.8962], ["O", 0.5643, 0.6312, 0.5386], ["O", 0.4107, 0.8356, 0.7937], ["B", 0.4097, 0.9606, 0.7992], ["B", 0.931, 0.393, 0.4544], ["O", 0.3826, 0.9473, 0.8936], ["B", 0.3576, 0.5939, 0.5748], ["B", 0.6295, 0.5255, 0.5322], ["O", 0.4236, 0.39, 0.8435], ["O", 0.3169, 0.9498, 0.9606], ["B", 0.5686, 0.8772, 0.6296], ["O", 0.7955, 0.065, 0.9107], ["O", 0.4036, 0.6525, 0.4891], ["B", 0.254, 0.1665, 0.5815], ["B", 0.4688, 0.2386, 0.5935], ["O", 0.3467, 0.9917, 0.7012], ["O", 0.2313, 0.0891, 0.913], ["B", 0.8483, 0.9544, 0.9046], ["O", 0.9043, 0.9724, 0.4449], ["O", 0.5369, 0.2068, 0.8315], ["O", 0.8242, 0.8246, 0.8182], ["Ti", 0.4538, 0.5167, 0.6576], ["O", 0.1728, 0.6041, 0.9709], ["B", 0.6481, 0.8675, 0.5013], ["B", 0.8712, 0.7545, 0.789], ["O", 0.3869, 0.9237, 0.5563], ["B", 0.7784, 0.9707, 0.6105], ["B", 0.5209, 0.2372, 0.6635], ["O", 0.7755, 0.6968, 0.6908], ["O", 0.1267, 0.1327, 0.9745], ["B", 0.2285, 0.009, 0.715], ["O", 0.2637, 0.4696, 0.8052], ["B", 0.3845, 0.9367, 0.6674], ["O", 0.5915, 0.2135, 0.7639], ["O", 0.3548, 0.8654, 0.4279], ["B", 0.2328, 0.5297, 0.7126], ["O", 0.4988, 0.1784, 0.6283], ["O", 0.2067, 0.5519, 0.487], ["Ti", 0.8837, 0.5641, 0.8949], ["B", 0.7193, 0.5022, 0.4642], ["O", 0.6764, 0.5593, 0.4279], ["B", 0.8478, 0.2326, 0.6936], ["O", 0.9933, 0.6641, 0.8699], ["B", 0.3145, 0.578, 0.5059], ["O", 0.1906, 0.4117, 0.7131], ["Ti", 0.7074, 0.7739, 0.8546], ["B", 0.4725, 0.9764, 0.532], ["O", 0.1064, 0.9193, 0.609], ["O", 0.4429, 0.0784, 0.5107], ["O", 0.8976, 0.3684, 0.4119], ["O", 0.8931, 0.8832, 0.9812], ["B", 0.3039, 0.5882, 0.8087], ["O", 0.4236, 0.429, 0.4399], ["O", 0.5569, 0.848, 0.867], ["O", 0.9719, 0.935, 0.916], ["O", 0.988, 0.7685, 0.7753], ["O", 0.228, 0.6715, 0.8251], ["O", 0.0911, 0.2753, 0.7802], ["O", 0.8971, 0.6059, 0.6404], ["B", 0.5182, 0.3132, 0.8525], ["B", 0.4105, 0.8172, 0.5782], ["O", 0.1727, 0.1721, 0.5511], ["B", 0.0407, 0.185, 0.4669], ["Ti", 0.0831, 0.7617, 0.7312], ["O", 0.5896, 0.9302, 0.5307], ["O", 0.945, 0.3322, 0.9622], ["B", 0.3147, 0.3727, 0.8244], ["O", 0.3301, 0.525, 0.5421], ["B", 0.9744, 0.8707, 0.9496], ["O", 0.1565, 0.6384, 0.4226], ["O", 0.4199, 0.6192, 0.7966], ["O", 0.3378, 0.7189, 0.5709], ["O", 0.5953, 0.6019, 0.6656], ["O", 0.7846, 0.8532, 0.8954], ["O", 0.0808, 0.1491, 0.4276], ["B", 0.3118, 0.9953, 0.9232], ["O", 0.7607, 0.2395, 0.7228], ["O", 0.5722, 0.1748, 0.6941], ["O", 0.5314, 0.5297, 0.915], ["O", 0.749, 0.3082, 0.6058], ["O", 0.0615, 0.7813, 0.9594], ["O", 0.975, 0.288, 0.4741], ["O", 0.7977, 0.6665, 0.7707], ["B", 0.6395, 0.2077, 0.7267], ["O", 0.576, 0.033, 0.9054], ["O", 0.289, 0.2646, 0.4519], ["O", 0.4993, 0.2446, 0.4687], ["O", 0.6671, 0.0728, 0.9668], ["B", 0.1394, 0.5628, 0.4541], ["O", 0.4928, 0.3586, 0.6669], ["O", 0.0656, 0.1044, 0.4959], ["O", 0.8758, 0.607, 0.9455], ["O", 0.6051, 0.7276, 0.7979], ["O", 0.0815, 0.2431, 0.9144], ["B", 0.1555, 0.6952, 0.945], ["O", 0.9865, 0.7377, 0.6883], ["B", 0.0802, 0.1036, 0.536], ["O", 0.2052, 0.7192, 0.91], ["O", 0.4554, 0.7108, 0.9496], ["O", 0.3366, 0.5594, 0.6919], ["B", 0.6119, 0.4307, 0.9114], ["O", 0.5542, 0.3014, 0.572], ["O", 0.8939, 0.9227, 0.6073], ["B", 0.2134, 0.9725, 0.62], ["B", 0.0017, 0.9625, 0.5912], ["B", 0.1461, 0.1551, 0.9332], ["B", 0.4746, 0.7309, 0.7962], ["O", 0.9637, 0.2699, 0.7021], ["B", 0.5073, 0.9394, 0.8892], ["B", 0.8369, 0.8786, 0.4595], ["O", 0.7408, 0.6182, 0.8684], ["Ti", 0.1352, 0.7461, 0.8611], ["B", 0.5429, 0.152, 0.7954], ["O", 0.1444, 0.9044, 0.8456], ["O", 0.4014, 0.5388, 0.6078], ["B", 0.6769, 0.0581, 0.927], ["O", 0.7533, 0.0901, 0.5991], ["O", 0.8309, 0.4564, 0.472], ["O", 0.2993, 0.9018, 0.639], ["O", 0.8247, 0.1822, 0.6573], ["O", 0.5475, 0.0422, 0.4495], ["O", 0.1118, 0.1032, 0.8217], ["B", 0.496, 0.1197, 0.4762], ["O", 0.6897, 0.4632, 0.5611], ["O", 0.159, 0.9094, 0.7249], ["O", 0.2564, 0.2627, 0.8268], ["O", 0.1742, 0.623, 0.7323], ["O", 0.3026, 0.0155, 0.8093], ["Ti", 0.1095, 0.2723, 0.7275], ["O", 0.8407, 0.7628, 0.4442], ["O", 0.2398, 0.0938, 0.6142], ["O", 0.0362, 0.4874, 0.4469], ["O", 0.6203, 0.6138, 0.9761], ["B", 0.5171, 0.6828, 0.5036], ["B", 0.7732, 0.1934, 0.6208], ["B", 0.4044, 0.3136, 0.4541], ["O", 0.7613, 0.9052, 0.491], ["B", 0.9989, 0.5765, 0.6217], ["O", 0.5949, 0.3411, 0.883], ["O", 0.5876, 0.7681, 0.4841], ["O", 0.5072, 0.9155, 0.6627], ["B", 0.6742, 0.6766, 0.7674], ["O", 0.6914, 0.8966, 0.6261], ["O", 0.7111, 0.4161, 0.9353], ["O", 0.1865, 0.1262, 0.7183]]}, "structure_after_r2scan": {"lattice_angstrom": [[10.9, 0.0, 0.0], [0.0, 10.9, 0.0], [0.0, 0.0, 33.811]], "sites_fractional": [["Ga", 0.9996, 0.0124, 0.4057], ["Ga", 0.222, 0.2304, 0.4058], ["Ga", 0.0032, 0.5012, 0.3918], ["Ga", 0.2608, 0.7566, 0.4027], ["Ga", 0.4669, 0.9704, 0.4076], ["Ga", 0.7774, 0.274, 0.3887], ["Ga", 0.5195, 0.5108, 0.4037], ["Ga", 0.7426, 0.7168, 0.4041], ["P", 0.1358, 0.372, 0.3605], ["P", 0.3662, 0.1184, 0.3658], ["P", 0.1199, 0.8782, 0.3654], ["P", 0.3858, 0.6284, 0.3633], ["P", 0.6172, 0.373, 0.3604], ["P", 0.8772, 0.1175, 0.3592], ["P", 0.6217, 0.8664, 0.3683], ["P", 0.8737, 0.6273, 0.3581], ["Ga", 0.0034, 0.2514, 0.321], ["Ga", 0.2463, 0.9981, 0.3234], ["Ga", 0.0025, 0.7567, 0.322], ["Ga", 0.2592, 0.5038, 0.3227], ["Ga", 0.4901, 0.2412, 0.323], ["Ga", 0.7422, 0.991, 0.3234], ["Ga", 0.5032, 0.7529, 0.3227], ["Ga", 0.7479, 0.4982, 0.3205], ["P", 0.125, 0.125, 0.2821], ["P", 0.375, 0.375, 0.2821], ["P", 0.125, 0.625, 0.2821], ["P", 0.375, 0.875, 0.2821], ["P", 0.625, 0.125, 0.2821], ["P", 0.875, 0.375, 0.2821], ["P", 0.625, 0.625, 0.2821], ["P", 0.875, 0.875, 0.2821], ["Ga", 0.0, 0.0, 0.2418], ["Ga", 0.25, 0.25, 0.2418], ["Ga", 0.0, 0.5, 0.2418], ["Ga", 0.25, 0.75, 0.2418], ["Ga", 0.5, 0.0, 0.2418], ["Ga", 0.75, 0.25, 0.2418], ["Ga", 0.5, 0.5, 0.2418], ["Ga", 0.75, 0.75, 0.2418], ["P", 0.125, 0.375, 0.2015], ["P", 0.375, 0.125, 0.2015], ["P", 0.125, 0.875, 0.2015], ["P", 0.375, 0.625, 0.2015], ["P", 0.625, 0.375, 0.2015], ["P", 0.875, 0.125, 0.2015], ["P", 0.625, 0.875, 0.2015], ["P", 0.875, 0.625, 0.2015], ["Ga", 0.0, 0.25, 0.1612], ["Ga", 0.25, 0.0, 0.1612], ["Ga", 0.0, 0.75, 0.1612], ["Ga", 0.25, 0.5, 0.1612], ["Ga", 0.5, 0.25, 0.1612], ["Ga", 0.75, 0.0, 0.1612], ["Ga", 0.5, 0.75, 0.1612], ["Ga", 0.75, 0.5, 0.1612], ["P", 0.125, 0.125, 0.1209], ["P", 0.375, 0.375, 0.1209], ["P", 0.125, 0.625, 0.1209], ["P", 0.375, 0.875, 0.1209], ["P", 0.625, 0.125, 0.1209], ["P", 0.875, 0.375, 0.1209], ["P", 0.625, 0.625, 0.1209], ["P", 0.875, 0.875, 0.1209], ["Ga", 0.9991, 0.0026, 0.0823], ["Ga", 0.2488, 0.2521, 0.0811], ["Ga", 0.9988, 0.4995, 0.0801], ["Ga", 0.2524, 0.7497, 0.0818], ["Ga", 0.5006, 0.9999, 0.0798], ["Ga", 0.7462, 0.2533, 0.0799], ["Ga", 0.506, 0.498, 0.08], ["Ga", 0.7507, 0.7447, 0.0798], ["P", 0.1298, 0.3802, 0.0404], ["P", 0.3734, 0.128, 0.0396], ["P", 0.1298, 0.8828, 0.0431], ["P", 0.3768, 0.6266, 0.0425], ["P", 0.6382, 0.3841, 0.0369], ["P", 0.8791, 0.1284, 0.0414], ["P", 0.6279, 0.8744, 0.0392], ["P", 0.8651, 0.6096, 0.0378], ["Ga", 0.0086, 0.25, 0.0024], ["Ga", 0.2303, 0.0232, 0.0003], ["Ga", 0.9886, 0.7571, 0.0125], ["Ga", 0.2658, 0.4978, 0.9996], ["Ga", 0.4705, 0.293, 0.0083], ["Ga", 0.7643, 0.9965, 0.0026], ["Ga", 0.5086, 0.7393, 0.0018], ["Ga", 0.751, 0.5088, 0.9788], ["B", 0.8324, 0.7592, 0.6796], ["B", 0.166, 0.0024, 0.8242], ["B", 0.6104, 0.7169, 0.6987], ["O", 0.4925, 0.0204, 0.7992], ["B", 0.9707, 0.3289, 0.9252], ["O", 0.9943, 0.0619, 0.5607], ["O", 0.3379, 0.2878, 0.5794], ["O", 0.065, 0.5981, 0.6276], ["O", 0.5836, 0.6854, 0.7372], ["B", 0.1257, 0.2162, 0.8111], ["O", 0.5022, 0.8812, 0.6102], ["O", 0.3684, 0.3818, 0.9791], ["B", 0.6453, 0.4167, 0.5835], ["O", 0.6254, 0.5346, 0.4934], ["B", 0.5267, 0.6159, 0.9462], ["O", 0.9312, 0.4068, 0.8965], ["O", 0.5271, 0.6625, 0.5367], ["O", 0.3877, 0.828, 0.7981], ["B", 0.3877, 0.9535, 0.8019], ["B", 0.918, 0.3986, 0.4545], ["O", 0.3623, 0.9521, 0.8909], ["B", 0.322, 0.6859, 0.5786], ["B", 0.6102, 0.5698, 0.5321], ["O", 0.3971, 0.3784, 0.8502], ["O", 0.3036, 0.9538, 0.9584], ["B", 0.5553, 0.9531, 0.6384], ["O", 0.7756, 0.0512, 0.9083], ["O", 0.3661, 0.6818, 0.4887], ["B", 0.2412, 0.2097, 0.5837], ["B", 0.45, 0.2973, 0.5965], ["O", 0.3221, 0.0434, 0.7105], ["O", 0.2072, 0.0877, 0.9111], ["B", 0.8284, 0.9393, 0.9062], ["O", 0.8963, 0.9819, 0.4457], ["O", 0.5129, 0.1954, 0.8397], ["O", 0.7992, 0.8385, 0.8261], ["Ti", 0.4025, 0.5851, 0.6611], ["O", 0.1699, 0.603, 0.9703], ["B", 0.6202, 0.8843, 0.496], ["B", 0.848, 0.7901, 0.793], ["O", 0.401, 0.0137, 0.5648], ["B", 0.7713, 0.0404, 0.6177], ["B", 0.4879, 0.313, 0.6662], ["O", 0.7158, 0.7797, 0.6906], ["O", 0.1165, 0.1364, 0.9742], ["B", 0.1992, 0.0511, 0.7205], ["O", 0.2533, 0.4607, 0.8061], ["B", 0.3673, 0.9992, 0.676], ["O", 0.5101, 0.2177, 0.7698], ["O", 0.3479, 0.8734, 0.4267], ["B", 0.1698, 0.5592, 0.7136], ["O", 0.4786, 0.2428, 0.6325], ["O", 0.1708, 0.58, 0.4912], ["Ti", 0.8693, 0.5644, 0.8951], ["B", 0.7115, 0.517, 0.4651], ["O", 0.6738, 0.5661, 0.4271], ["B", 0.7795, 0.2651, 0.7064], ["O", 0.9783, 0.6694, 0.8713], ["B", 0.2722, 0.6271, 0.5098], ["O", 0.1228, 0.4438, 0.7172], ["Ti", 0.6871, 0.7678, 0.8603], ["B", 0.4783, 0.029, 0.5332], ["O", 0.0912, 0.9723, 0.6177], ["O", 0.4703, 0.1311, 0.5102], ["O", 0.8883, 0.3735, 0.4121], ["O", 0.8901, 0.8831, 0.982], ["B", 0.2897, 0.5795, 0.8118], ["O", 0.413, 0.4491, 0.4384], ["O", 0.5349, 0.8354, 0.8719], ["O", 0.9543, 0.9234, 0.9147], ["O", 0.9654, 0.812, 0.7812], ["O", 0.2049, 0.6607, 0.8244], ["O", 0.0585, 0.2892, 0.7862], ["O", 0.8567, 0.6671, 0.6519], ["B", 0.4914, 0.3023, 0.86], ["B", 0.4124, 0.8992, 0.5834], ["O", 0.1676, 0.1978, 0.5514], ["B", 0.0356, 0.1931, 0.4676], ["Ti", 0.0419, 0.8109, 0.7333], ["O", 0.5633, 0.939, 0.5275], ["O", 0.9329, 0.338, 0.9638], ["B", 0.2949, 0.3633, 0.8274], ["O", 0.272, 0.6153, 0.5496], ["B", 0.9644, 0.8644, 0.9492], ["O", 0.1489, 0.6408, 0.4222], ["O", 0.4088, 0.6132, 0.8044], ["O", 0.3353, 0.8094, 0.5707], ["O", 0.5272, 0.6916, 0.6707], ["O", 0.7612, 0.8352, 0.9041], ["O", 0.0784, 0.1544, 0.4289], ["B", 0.292, 0.9976, 0.921], ["O", 0.6954, 0.2518, 0.7363], ["O", 0.5014, 0.2611, 0.7022], ["O", 0.5209, 0.528, 0.9179], ["O", 0.7262, 0.374, 0.6107], ["O", 0.0533, 0.7767, 0.9591], ["O", 0.9678, 0.2951, 0.474], ["O", 0.7766, 0.7163, 0.7684], ["B", 0.5694, 0.2423, 0.7353], ["O", 0.5545, 0.019, 0.9115], ["O", 0.294, 0.2728, 0.4514], ["O", 0.5114, 0.2637, 0.457], ["O", 0.6648, 0.0735, 0.9679], ["B", 0.1193, 0.5765, 0.4553], ["O", 0.476, 0.437, 0.6618], ["O", 0.0631, 0.1166, 0.4976], ["O", 0.856, 0.5994, 0.9457], ["O", 0.5881, 0.7314, 0.8042], ["O", 0.0573, 0.2404, 0.9143], ["B", 0.1493, 0.6935, 0.9446], ["O", 0.9264, 0.8241, 0.6954], ["B", 0.0751, 0.1262, 0.5377], ["O", 0.1963, 0.7198, 0.9091], ["O", 0.45, 0.7136, 0.9508], ["O", 0.2834, 0.5792, 0.6975], ["B", 0.5911, 0.4209, 0.9175], ["O", 0.5337, 0.3641, 0.5756], ["O", 0.8783, 0.9769, 0.6134], ["B", 0.1975, 0.03, 0.6271], ["B", 0.9891, 0.0081, 0.5969], ["B", 0.1264, 0.1546, 0.9326], ["B", 0.4573, 0.7276, 0.8028], ["O", 0.8994, 0.2875, 0.7152], ["B", 0.4868, 0.9323, 0.8917], ["B", 0.8218, 0.8902, 0.4584], ["O", 0.7247, 0.6088, 0.8692], ["Ti", 0.122, 0.7452, 0.8611], ["B", 0.5044, 0.1468, 0.8028], ["O", 0.1288, 0.9033, 0.8453], ["O", 0.3493, 0.6338, 0.6138], ["B", 0.6626, 0.049, 0.9284], ["O", 0.7651, 0.1612, 0.6058], ["O", 0.8147, 0.455, 0.4731], ["O", 0.2857, 0.9645, 0.6466], ["O", 0.7423, 0.2541, 0.6682], ["O", 0.5407, 0.0481, 0.449], ["O", 0.0874, 0.0993, 0.8187], ["B", 0.507, 0.1445, 0.4716], ["O", 0.6734, 0.5204, 0.5629], ["O", 0.1377, 0.9458, 0.7297], ["O", 0.233, 0.2551, 0.8282], ["O", 0.1061, 0.6599, 0.727], ["O", 0.2784, 0.0126, 0.8059], ["Ti", 0.0554, 0.299, 0.7333], ["O", 0.831, 0.7727, 0.4446], ["O", 0.2207, 0.1508, 0.6188], ["O", 0.0194, 0.4982, 0.4473], ["O", 0.612, 0.6139, 0.9782], ["B", 0.4819, 0.7114, 0.5013], ["B", 0.7436, 0.2624, 0.6283], ["B", 0.4058, 0.3298, 0.4499], ["O", 0.735, 0.9209, 0.4864], ["B", 0.9653, 0.6332, 0.6392], ["O", 0.5668, 0.3283, 0.8908], ["O", 0.5578, 0.7859, 0.4792], ["O", 0.4914, 0.9869, 0.6717], ["B", 0.6526, 0.7103, 0.7697], ["O", 0.6752, 0.9845, 0.6352], ["O", 0.6853, 0.4003, 0.9425], ["O", 0.1422, 0.1625, 0.7198]]}, "definitions": "The barrier for holes is the channel's valence edge less the insulator's, and that for electrons is the insulator's conduction edge less the channel's. By our own rule, the glass's valence edge passes over one filled level for every 20 anions, which in oxides usually puts it 0.2 to 0.7 eV under the highest, and with nitrogen can put it further. Its conduction edge passes over up to as many empty levels that are spread over fewer than ten atoms.", "run_times": ["r²SCAN and HSE06 on the channel's crystal in our DFT code (8 atoms): 15 s on 16 vCPUs (AMD EPYC).", "melt, quench and vibrations of the glass with PET-MAD, 6 runs (130 atoms): 2,050 to 2,421 s each on 4 vCPUs (Intel Xeon).", "r²SCAN relaxation of the glass in our DFT code, 6 runs (130 atoms): 234 to 874 s each on 16 vCPUs (AMD EPYC).", "levels of the glass in our DFT code, once with HSE06 and twice with dielectric-dependent PBE0, 6 runs (130 atoms): 256 to 439 s each on 16 vCPUs (AMD EPYC).", "melt and quench of the insulator on the channel with PET-MAD, 10 runs (248 atoms): 749 to 1,585 s each on 16 vCPUs (AMD EPYC, Intel Xeon).", "r²SCAN relaxation of the stack in our DFT code, 10 runs (248 atoms): 198 to 351 s each on 16 vCPUs (AMD EPYC, Intel Xeon)."]}